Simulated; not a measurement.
{"material": "amorphous Y₈₁Al₁₉ oxide", "nominal_atomic_percent": {"Al": 7.6, "O": 60.0, "Y": 32.4}, "how_its_cells_were_made": "The learned potential PET-MAD-S 1.6 cooled 6 melts of about 100 atoms (starting temperature 3700 to 4200 K) at 81 to 260 K/ps, with its pressure corrected to DFT's, to 45% of their starting temperature, and then to 300 K in a few ps. VASP, in r²SCAN+rVV10 without spin, then relaxed each glass's atoms and volume at 0 K. Springs kept the hot anions from pairing. So fast a quench leaves more disorder than a real glass has, and the composition may really crystallise or unmix.", "cell": "Number 6 of 6. One cell's values scatter about the glass's.", "atoms_in_the_cell": {"Al": 8, "O": 60, "Y": 32}, "structure": {"method": "A learned potential's quench, last relaxed in r²SCAN+rVV10 by our DFT code.", "cubic_cell_side_angstrom": 11.186, "positions_angstrom": {"Al": [[2.82, 7.33, 4.6], [4.25, 2.28, 6.93], [2.65, 2.06, 4.58], [4.91, 0.3, 5.07], [1.15, 5.85, 5.73], [1.5, 3.16, 7.19], [3.05, 2.91, 9.8], [0.92, 9.54, 4.14]], "O": [[3.49, 9.12, 0.38], [1.35, 5.37, 1.22], [5.5, 0.46, 1.92], [8.57, 2.62, 8.13], [5.76, 3.05, 7.23], [5.18, 6.17, 7.35], [3.02, 4.64, 9.9], [3.8, 8.64, 7.58], [6.46, 1.07, 4.68], [9.23, 5.62, 9.09], [2.48, 8.8, 3.7], [6.6, 8.44, 8.29], [10.89, 8.27, 4.31], [10.89, 0.32, 0.13], [0.16, 3.28, 8.3], [1.8, 2.73, 3.22], [3.64, 0.76, 3.92], [9.33, 2.69, 5.45], [9.96, 3.18, 11.04], [4.36, 3.55, 1.61], [2.9, 2.5, 8.06], [5.93, 8.77, 2.39], [8.1, 1.06, 10.28], [0.41, 10.82, 3.0], [9.46, 7.95, 7.41], [3.94, 3.08, 5.29], [10.12, 2.13, 2.74], [6.2, 10.02, 10.67], [1.27, 6.65, 9.58], [10.19, 6.1, 0.23], [1.34, 2.07, 5.81], [8.3, 10.7, 1.94], [2.03, 7.32, 6.2], [9.05, 8.12, 2.17], [0.74, 9.74, 8.61], [9.07, 8.99, 10.54], [9.4, 5.63, 3.38], [4.05, 6.26, 1.76], [6.84, 6.33, 0.85], [7.77, 5.43, 6.44], [6.58, 0.46, 7.96], [2.68, 0.3, 1.07], [6.73, 4.59, 9.84], [9.11, 10.86, 5.18], [9.45, 0.07, 7.93], [2.04, 4.77, 6.8], [3.35, 10.77, 9.42], [7.52, 3.13, 1.71], [4.68, 2.4, 10.21], [1.6, 2.51, 10.72], [10.68, 5.55, 5.91], [7.23, 7.93, 4.77], [6.46, 4.46, 3.84], [5.21, 9.83, 4.78], [4.49, 6.74, 4.69], [4.28, 6.88, 10.05], [0.68, 8.46, 0.69], [4.07, 0.6, 6.56], [1.74, 6.0, 4.04], [1.0, 10.46, 5.65]], "Y": [[1.63, 10.22, 10.7], [5.54, 8.18, 6.25], [6.69, 2.4, 9.14], [1.0, 1.62, 1.48], [7.34, 10.01, 3.78], [7.79, 10.26, 9.13], [10.45, 9.73, 6.83], [2.54, 10.34, 7.39], [8.65, 3.73, 3.63], [5.97, 6.63, 2.95], [10.15, 1.61, 9.4], [7.2, 6.3, 8.39], [5.64, 2.42, 2.83], [10.77, 1.15, 4.57], [8.45, 4.85, 0.07], [8.74, 1.47, 1.09], [4.62, 0.45, 11.14], [10.24, 9.78, 1.48], [4.73, 8.91, 9.55], [5.63, 4.72, 5.82], [4.0, 10.02, 2.51], [10.42, 7.55, 9.57], [7.41, 8.55, 0.78], [3.04, 6.35, 8.16], [9.18, 7.03, 5.21], [10.85, 6.71, 2.23], [4.99, 5.0, 11.16], [0.55, 4.59, 10.45], [9.56, 4.29, 7.25], [2.76, 4.64, 2.63], [2.56, 7.13, 0.32], [7.97, 1.18, 6.46]]}}, "density": {"method": "The volume that VASP's r²SCAN+rVV10 gave after the learned potential's quench.", "known_error": "It was 4% from the measured density (root mean square) in 45 oxide glasses and dense films.", "g_per_cm3": 4.77}, "thermal_conductivity": {"method": "Calculated by the harmonic theory of Allen and Feldman, in r²SCAN+rVV10 without spin, by our plane-wave PAW DFT code. That relaxed the cell's atoms again at its volume, to 0.003 eV/Å, and found its force constants by perturbation theory, at 500 eV and Γ. They were interpolated to 4×4×4 wavevectors, with the long-ranged forces of the Born charges. A mode's diffusivity sums its couplings to the others by the heat flux, and we gave that sum's delta function a Gaussian's standard deviation of 1 meV, which is four spacings of the lower half of the modes. The modes have Bose–Einstein statistics, and the structure is frozen at every temperature. Anharmonicity, the long free paths of sound waves, any electrons' heat and a film's interfaces are left out.", "known_error": "It usually reads low, and it failed its check on films. For about 55 bulk oxide glasses at room temperature, it gave a median 0.8 of the measured value, and 0.65 to 1.1 for eight in ten. About a quarter of those were measured as diffusivities, which we multiplied by our own heat capacities. For 19 oxide and nitride films the median was 0.8 too, but that range was 0.5 to 1.6, and it predicted the changes between one laboratory's films no better than assuming none. In–Zn and In–Ga–Zn oxides read 0.45 to 0.75, and no oxide of Hf or Zr could be checked. Other temperatures are nearly unchecked, and the cold values can be much lower still, as Si₃N₄'s was at 100 K.", "at_300_k_w_per_m_k": 0.907, "along_x_y_and_z_at_300_k_w_per_m_k": [0.895, 0.921, 0.906], "by_temperature_w_per_m_k": {"100 K": 0.481, "150 K": 0.661, "200 K": 0.778, "250 K": 0.856, "300 K": 0.907, "400 K": 0.969, "500 K": 1.0, "600 K": 1.02}}, "dielectric_response": {"method": "Perturbation theory in r²SCAN+rVV10 by our DFT code, on a shifted 2×2×2 mesh, with the ions' part from the harmonic modes at Γ. One soft mode can dominate that part in a cell.", "known_error": "These weren't themselves checked against measurements. In 356 oxide cells both constants were a median 2% above those of a method in VASP, whose static constant erred by about 25% against measured oxides. That one was 1.6 to 1.8 times too high for five of nine films with much La or Zr, and only 0.4 to 0.6 of the four highest measured constants, those of Nb₂O₅, SrTa₂O₆, LaLuO₃ and a bismuth borate.", "electronic_dielectric_constant": 3.71, "static_dielectric_constant": 17.4, "mean_born_charges_e": {"Al": 2.68, "O": -2.31, "Y": 3.66}}, "notes_on_the_results": {"remarks": ["1 of the 6 melts showed Bragg peaks at first, and ended amorphous only when cooled again, faster."]}, "run_times": ["r²SCAN+rVV10 relaxation, perturbation theory with a field and Allen–Feldman sums in our DFT code (100 atoms): 589 s on 16 vCPUs (AMD EPYC)."]}